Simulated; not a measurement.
{"formula": "K2Be3SiAs4", "space_group": "C222", "property": "electric field gradients and quadrupole couplings", "method": {"name": "r²SCAN", "program": "dft", "known_error": "In our tests on 74 crystals, 83 quadrupole couplings of various elements lay typically 10% from the measured ones, and within 25% four times in five, though small ones can be far off."}, "notes": ["The gradients are for atoms at rest. Vzz is the tensor's principal value of largest size. A coupling is the size of eQVzz/h, for the isotope's tabulated quadrupole moment Q (Stone, IAEA, INDC(NDS)-0833, 2021). A site's number counts its element's sites in the structure's order.", "The remaining notes are on the crystal's structure and ground state.", "The gap in r²SCAN is typically 20 to 30% too narrow, by our tests."], "structure": {"cell": {"a": 5.342, "b": 14.302, "c": 5.344}, "sites": [["K", "4k", 0.25, 0.25, 0.2538], ["Be", "2a", 0, 0, 0], ["Be", "2b", 0, 0.5, 0], ["Be", "2c", 0.5, 0, 0.5], ["Si", "2d", 0, 0, 0.5], ["As", "8l", 0.2484, 0.4027, 0.752]], "relaxed_in": "r²SCAN", "starting_structure": "a calculated one, made by putting other elements into a structure from the Materials Project or the Crystallography Open Database and relaxing it with the learned potential PET-OMat"}, "values": {"sites": {"K": {"Vzz_1e21_V_per_m2": -0.99, "asymmetry": 0.05, "isotope": "39K", "quadrupole_coupling_size_MHz": 1.45, "highest_NQR_line_MHz": 0.725}, "Be1": {"Vzz_1e21_V_per_m2": 0.106, "asymmetry": 0.42, "isotope": "9Be", "quadrupole_coupling_size_MHz": 0.136, "highest_NQR_line_MHz": 0.07}, "Be2": {"Vzz_1e21_V_per_m2": 0.0}, "Be3": {"Vzz_1e21_V_per_m2": 0.105, "asymmetry": 0.4, "isotope": "9Be", "quadrupole_coupling_size_MHz": 0.134, "highest_NQR_line_MHz": 0.069}, "Si": {"Vzz_1e21_V_per_m2": -0.56, "asymmetry": 0.0}, "As": {"Vzz_1e21_V_per_m2": 12.0, "asymmetry": 0.13, "Vzz_axis": "towards a neighbouring Si", "isotope": "75As", "quadrupole_coupling_size_MHz": 90.1, "highest_NQR_line_MHz": 45.2}}}, "ground_state": {"method": "r²SCAN", "program": "dft", "energy_above_hull_meV_per_atom": 2, "magnetic_order": "none"}, "notes_on_the_results": {"notes": ["Among the atoms of As, Vzz lies along 4 different directions.", "By Löwdin's projections, As's p orbital along the axis of Vzz holds 1.15 electrons, and the two across it 1.35 each on average. These counts move charge from anions to cations, so they compare only between sites with like neighbours, and to about 0.03 electron. In our tests such counts followed large changes of a gradient, but not always those of about 10%.", "At Be2, Vzz is under 0.005 in size, and is counted as zero."]}, "run_times": {"this_property": ["r²SCAN single point with electric field gradients (10 atoms, 200 k-points): 17 s on 4 vCPUs (Intel Xeon).", "r²SCAN single point (10 atoms, 200 k-points): 25 s on 4 vCPUs (Intel Xeon).", "Together these used 2.8 vCPU-minutes."]}}